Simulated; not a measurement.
{"formula": "Hf6Rh7Ga16", "space_group": "Fm-3m", "property": "Raman spectrum", "method": {"name": "harmonic modes at Γ, from force constants by perturbation theory in r²SCAN", "program": "The DFT code, with our own scripts for the modes and their symmetries", "known_error": "In our tests on 8 metals, half of 23 measured Raman lines were met within 2.1%, but three were 13 to 15% off."}, "notes": ["The lines' areas aren't calculated.", "The k-points can move a metal's low modes far: in our tests a denser mesh raised one by half in one metal, and made a large imaginary one real in another.", "The values leave out spin–orbit coupling."], "caution": "Some of these results are doubtful; see the notes after them.", "values": {"lines_allowed_by_symmetry": 11, "strongest_line_cm-1": null, "strongest_line_percent_of_area": null, "strongest_line_efficiency_1e-9_per_cm_per_sr": null, "total_efficiency_1e-9_per_cm_per_sr": null, "lines": [{"frequency_cm-1": 16, "symmetry": "Eg", "kinetic_energy_and_motion": "Hf 98%"}, {"frequency_cm-1": 86, "symmetry": "T2g", "kinetic_energy_and_motion": "Hf 63%, Ga 37%"}, {"frequency_cm-1": 89, "symmetry": "A1g", "kinetic_energy_and_motion": "Hf 88%"}, {"frequency_cm-1": 143, "symmetry": "T2g", "kinetic_energy_and_motion": "Ga 96%"}, {"frequency_cm-1": 155, "symmetry": "Eg", "kinetic_energy_and_motion": "Ga 98%"}, {"frequency_cm-1": 163, "symmetry": "A1g", "kinetic_energy_and_motion": "Ga 88%"}, {"frequency_cm-1": 165, "symmetry": "T2g", "kinetic_energy_and_motion": "Ga 94%"}, {"frequency_cm-1": 189, "symmetry": "T2g", "kinetic_energy_and_motion": "Ga 79%, Hf 21%"}, {"frequency_cm-1": 202, "symmetry": "A1g", "kinetic_energy_and_motion": "Ga 99%"}, {"frequency_cm-1": 229, "symmetry": "Eg", "kinetic_energy_and_motion": "Ga 100%"}, {"frequency_cm-1": 237, "symmetry": "T2g", "kinetic_energy_and_motion": "Ga 94%"}], "optical_modes_by_where_symmetry_allows_them": {"Raman": "3A1g + 3Eg + 5T2g", "infrared": "9T1u", "neither Raman nor infrared": "3A2u + 3Eu + 3T1g + 5T2u"}}, "structure": {"cell": {"a": 12.248}, "sites": [["Hf", "24e", 0.3091, 0, 0], ["Rh", "4a", 0, 0, 0], ["Rh", "24d", 0, 0.25, 0.25], ["Ga", "32f", 0.1224, 0.1224, 0.1224], ["Ga", "32f", 0.3442, 0.3442, 0.3442]], "relaxed_in": "r²SCAN", "starting_structure": "a calculated one from the Materials Project"}, "ground_state": {"method": "r²SCAN", "program": "dft", "energy_above_hull_meV_per_atom": 46, "magnetic_order": "none"}, "notes_on_the_results": {"notes": ["In r²SCAN the crystal has no gap, so any laser would be in resonance.", "The lowest frequency is too near zero to tell whether the crystal would distort, since for such a vibration a real one under 20 cm⁻¹ can't be told from an imaginary one.", "Its harmonic spectrum, by frozen waves, has a mode of 40i cm⁻¹ at X, so the crystal may distort at 0 K, and all of this is for the undistorted structure."]}, "run_times": {"this_property": ["r²SCAN DFPT Γ-point phonons with their ground state (29 atoms, 6×6×6 k-mesh): 92 min on 32 vCPUs (Intel Xeon)."]}}